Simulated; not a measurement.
{"formula": "Lu2MoO6", "space_group": "I-42m", "property": "surface energy and band edges", "of": {"face": "(1 0 3)", "termination": "O, with O at 0.66 Å and Lu at 1.27 Å beneath it as cut"}, "method": {"name": "r²SCAN on a slab, with HSE06 for the band edges that are marked so", "program": "dft", "known_error": "In our tests on ten faces, ionisation energies were on average 0.4 eV off in HSE06 and 0.8 in r²SCAN, and up to 1.1 and 1.7 too low (MgO), and seven faces' affinities 0.3 and 0.4 eV off on average, and up to 0.9 and 1.2; the surface energy is untested."}, "notes": ["The band edges are the crystal's own, and leave out the face's states in the gap.", "The cut breaks 10.3 Lu–O (2.23 to 2.24 Å) bonds per nm², for the two new faces together.", "The slab is bare and stoichiometric. A learned potential (PET-OMat) chose its cut and starting positions, from which r²SCAN relaxed it, with its middle held. A reconstruction may have been missed.", "The remaining notes are on the crystal's structure and ground state.", "In a wide-gap oxide of Ti, V, Nb, Ta, Mo or W, the gap in r²SCAN is typically 0 to 15% below the measured edge of absorption, by our tests."], "values": {"surface_energy_J_per_m2": 0.82, "ionisation_energy_eV": 7.51, "electron_affinity_eV": 3.85, "ionisation_energy_hse06_eV": 8.38, "electron_affinity_hse06_eV": 3.51, "gap_at_face_eV": 3.42, "filled_surface_states_above_valence_top_eV": 0.24, "tensile_surface_stress_averaged_over_directions_N_per_m": 1.8, "outer_atoms_move_out_from_slab_middle_A": {"O": 0.06}}, "structure": {"cell": {"a": 4.007, "c": 15.108}, "sites": [["Lu", "4e", 0, 0, 0.3144], ["Mo", "2a", 0, 0, 0], ["O", "4d", 0, 0.5, 0.25], ["O", "8i", 0.2458, 0.2458, 0.0718]], "relaxed_in": "r²SCAN", "starting_structure": "a calculated one from the Alexandria database", "slab": {"atoms": 54, "thickness_A": 18.8, "surface_cell": {"a": 4.01, "b": 9.86, "gamma": 101.7}}}, "ground_state": {"method": "r²SCAN", "program": "dft", "energy_above_hull_meV_per_atom": 63, "magnetic_order": "none"}, "notes_on_the_results": {"notes": ["The remaining notes are on the crystal's structure and ground state.", "The crystal lies 63 meV per atom above another structure of this formula, one from the Materials Project in space group C2/c."]}, "run_times": {"this_property": ["The learned potential PET-OMat, first guess at the structure, which DFT may not use (9 atoms): 9 s on 4 vCPUs (AMD EPYC).", "The learned potential PET-OMat, screening and relaxations of candidate slabs, 3 runs (at most 128 atoms): from 2.0 min (1 face) to 11 min (12 faces) on 16 vCPUs (AMD EPYC), summing to 16 min.", "r²SCAN relaxation in a fixed cell, 6 runs (cell with vacuum): from 22 s (36 atoms, 8 k-points, 5 steps) to 57 s (81 atoms, 4 k-points, 8 steps) on 16 vCPUs (Intel Xeon), summing to 4.4 min.", "r²SCAN single point, 5 runs (cell with vacuum): from 29 s (45 atoms, 15 k-points) to 74 s (81 atoms, 10 k-points) on 16 vCPUs (Intel Xeon), summing to 3.9 min.", "r²SCAN single point, 7 runs: from 22 s (9 atoms, 105 k-points) to 59 s (27 atoms, 15 k-points, cell with vacuum) on 4 vCPUs (Intel Xeon), summing to 4.6 min.", "r²SCAN single point with band energies, 3 runs (cell with vacuum): from 85 s (45 atoms, 15 k-points, bands at 32 k-points) to 2.7 min (81 atoms, 10 k-points, bands at 21 k-points) on 16 vCPUs (Intel Xeon), summing to 5.8 min.", "r²SCAN single point with band energies (9 atoms, 75 k-points, bands at 1 k-point): 9 s on 4 vCPUs (Intel Xeon).", "HSE06 single point with band energies (9 atoms, 75 k-points, bands at 7 k-points): 23 s on 16 vCPUs (Intel Xeon).", "HSE06 single point, 3 runs (cell with vacuum): from 62 s (27 atoms, 9 k-points) to 93 s (36 atoms, 9 k-points) on 16 vCPUs, summing to 3.8 min.", "Together these used 9.4 vCPU-hours.", "These runs were for 3 cuts of its faces together."]}}